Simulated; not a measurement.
{"formula": "HoMn4Al8", "space_group": "I4/mmm", "property": "dilute substitutional solute", "of": {"solute": "Te"}, "method": {"name": "r²SCAN supercell, relaxed in a fixed cell and corrected for its strain", "program": "our DFT code", "known_error": "In pure non-magnetic metals, plain r²SCAN missed 22 measured heats of solution by 0.13 eV on average and up to 0.5, 32 changes of volume by 0.6 Å³ and up to 3.8, with transition metals' the worst, and 18 bindings with a vacancy by 0.07 eV and up to 0.2, and all three heats at saturation were 0.3 to 0.7 eV too high; no compound was checked; no magnet was checked in this functional."}, "notes": ["One atom of Te took the place of one of Al or Ho or Mn in an antiferromagnetic supercell of 52 atoms that repeats every 10.2 Å, and the atoms were relaxed in the fixed cell. Each of four unlike sites was calculated.", "An element's sites are numbered in the order in which the structure lists them.", "The remaining notes are on the crystal's structure and ground state.", "Ho is calculated as trivalent, with its 4f electrons held in the core, so their moment and levels are left out. Its PAW file is pslibrary's, regenerated with an added f projector that was set by agreement with VASP.", "A non-collinear magnetic order, of which none was calculated, may be lower.", "r²SCAN can give a metal moments that are too large, or that the real one lacks, and can choose the wrong order."], "caution": "The crystal's structure or ground state is in some doubt; see the notes after the results.", "values": {"replaces": "Al", "site": ["Al", "8i", 0.3417, 0, 0], "heat_of_solution_from_its_element_eV": 1.07, "chemical_potential_of_the_replaced_atom_for_that_heat_from_its_element_eV": -0.23, "heat_of_solution_at_saturation_eV": 2.88, "change_of_volume_Å3_per_solute_atom": 10.2}, "structure": {"cell": {"a": 8.874, "c": 5.08}, "sites": [["Ho", "2a", 0, 0, 0], ["Mn", "8f", 0.25, 0.25, 0.25], ["Al", "8i", 0.3417, 0, 0], ["Al", "8j", 0.2793, 0.5, 0]], "relaxed_in": "r²SCAN", "starting_structure": "a calculated one from the Materials Project"}, "ground_state": {"method": "r²SCAN", "program": "our DFT code", "energy_above_hull_meV_per_atom": 0, "magnetic_order_without_4f_moments": "antiferromagnetic"}, "notes_on_the_results": {"notes": ["Its heat of solution on Al1 is 1.07 eV, counted from trigonal Te (space group P3_121). That is for the growth of the host that favours the solute most, with a chemical potential, counted from the element at 0 K, of −0.23 eV for Al, in equilibrium with solid HoAl₂ from the Materials Project and solid MnAl from the Materials Project. The heat would be 1.52 eV on Al2, 2.29 eV on Ho and 2.70 eV on Mn, in the growth that favours each. So those differences needn't be site preferences. The Te prefers the site of Al1 to that of Ho by 1.58 eV where the host is grown poorest in Al, the site of Al1 to that of Ho by 1.09 eV where it is poorest in Ho, and the site of Al1 to that of Ho by 1.22 eV where it is poorest in Mn. At saturation the heat on Al1 is 2.88 eV, with chemical potentials, counted from the elements at 0 K, of −1.74 eV for Te and −0.16 eV for Al, in equilibrium with solid Mn₃Al₅ from Alexandria, solid MnAl from the Materials Project and solid Ho₂Te₃ from the Materials Project. That heat depends on how stable solid Mn₃Al₅ really is, for which only a predicted structure was used. The higher the heat at saturation, the less dissolves.", "With the Te on Al1, relaxing moves the nearest atoms: 4 Mn by 0.02 Å outwards; 5 Al by 0.10 Å outwards on average; 1 Ho by 0.08 Å outwards. The Te ends 0.07 Å off the site, and as nearest neighbours has 4 Mn at 2.69 Å, 5 Al at 2.84 to 3.00 Å and 1 Ho at 3.04 Å. By the cell's stress and the host's bulk modulus, each atom of Te would swell the crystal by 10.2 Å³, or 66% of a mean atom's volume. For the fixed cell's strain, 0.03 eV has been taken off its energy there. For a large misfit, larger cells changed the heats by up to 0.2 eV in our three tests, and may change them by more. The Te has next to no moment.", "On Al2 the Te would change the volume by +11.5 Å³, and has 4 Mn at 2.61 Å, 6 Al at 2.82 to 3.10 Å and 2 Ho at 3.12 Å. On Ho it would change the volume by +6.1 Å³, ends 0.57 Å off the site, and has 5 Al at 2.70 to 3.06 Å and 4 Mn at 3.02 Å. On Mn it would change the volume by +18.3 Å³, and has 2 Mn at 2.53 Å and 8 Al at 2.73 to 2.89 Å.", "No site between the atoms was calculated. Each cell was relaxed again after the Te had been pushed 0.3 Å off its place, so that no symmetry could hold it. That lowered the cell's energy by 0.09 eV for the lone Te on Ho, and the results above are for that form. A lower form may still have been missed. Zero-point motion and the entropy of vibrations are left out. The 4f electrons of Ho are held in the core, so their moments are left out, and their number can't change.", "The remaining notes are on the crystal's structure and ground state.", "Against the structure on which the magnetic orders were first compared, the lowest one's relaxation strains the crystal by up to 2.3% and shifts atoms by up to 0.04 Å."]}, "run_times": {"this_property": ["Choice of a supercell: 3 s on 16 vCPUs (AMD EPYC).", "Our DFT code, r²SCAN single point, 8 runs (spin-polarised): from 39 s (26 atoms, 384 k-points) to 11 min (52 atoms, 192 k-points) on 16 vCPUs (Intel Xeon), summing to 39 min.", "Our DFT code, r²SCAN relaxation in a fixed cell, 13 runs (52 atoms, 3×3×3 k-mesh, spin-polarised): from 45 s (4 steps) to 2.5 min (6 steps) on 16 vCPUs, summing to 21 min.", "Together these used 16 vCPU-hours.", "Its runs, timed or not, include those on the perfect crystal, but not any shared ones behind its elements' energies and its competing phases."]}}